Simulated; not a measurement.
{"formula": "Sr4SbAsN", "space_group": "Cmcm", "property": "magnetic ground state among collinear orders", "method": {"name": "r²SCAN+rVV10", "program": "dft", "known_error": "On metals with no moment on V to Ni or in an f shell in our tests, it told rightly whether a magnet has a net moment or is an antiferromagnet in 4 of 7, gave moments to 7 of 18 that have no magnetic order, and made weak magnets' moments several times too large. Its competing phases and elements may have used any of our builds. Put on one zero, their energies agreed within 0.13 meV per atom in nine of ten, but about one magnetic run in fifty ended in another state."}, "notes": ["The moments are spins alone, and a site's is that within a sphere whose radius is about 0.4 of its atom's shortest bond.", "The values with spin–orbit coupling rest on a further run, with no atom moved and the spins started along c. All the others leave it out.", "r²SCAN+rVV10 can give a metal moments that are too large, or that the real one lacks, and can choose the wrong order."], "caution": "Some of these results are doubtful; see the notes after them.", "structure": {"cell": {"a": 7.024, "b": 16.644, "c": 7.036}, "sites": [["Sr", "4c", 0, 0.0779, 0.25], ["Sr", "4c", 0, 0.4133, 0.25], ["Sr", "8d", 0.25, 0.25, 0], ["Sb", "4c", 0, 0.6097, 0.25], ["As", "4c", 0, 0.884, 0.25], ["N", "4c", 0, 0.2502, 0.25]], "relaxed_in": "r²SCAN+rVV10", "starting_structure": "a calculated one from the Alexandria database"}, "values": {"magnetic_order": "ferromagnetic", "kind_of_order_is_decided_in_this_method": false, "net_moment_μB_per_formula_unit": 0.44, "magnetisation_T": 0.025, "site_moments_μB": {"N": 0.41}, "spin_polarisation_at_fermi_level_percent": -22, "with_spin_orbit": {"sizes_of_spin_moments_μB": {"N": 0.4}, "net_spin_moment_μB_per_formula_unit": 0.43}, "without_it_on_the_same_k_points": {"sizes_of_spin_moments_μB": {"N": 0.4}, "net_spin_moment_μB_per_formula_unit": 0.41}, "list_of_orders": [{"order": "spins opposed in none of the N–N pairs at 4.97 Å and all at 9.03 Å", "energy_meV_per_magnetic_atom": -1.2}, {"order": "parallel spins", "energy_meV_per_magnetic_atom": 0}, {"order": "spins opposed in half of the N–N pairs at 4.97 Å and half at 9.03 Å (0.3 μB on N)", "energy_meV_per_magnetic_atom": 9.3}, {"order": "spins opposed in half of the N–N pairs at 4.97 Å and all at 9.03 Å (0.2 μB on N)", "energy_meV_per_magnetic_atom": 20}]}, "ground_state": {"method": "r²SCAN+rVV10", "program": "dft", "energy_above_hull_meV_per_atom": 99}, "notes_on_the_results": {"notes": ["By their coarse meshes of k-points, the list's energies can be several meV off.", "The polarisation is averaged over about 0.1 eV, and is negative since it favours the minority spin.", "The magnetic order is undecided, since the lowest states are too close to rank with confidence. One of them has opposed spins and no net moment, and the values are for another.", "This is the lowest state found from nine collinear starts. The list's distances and energies, per N, are from rougher runs with fewer k-points, on the structure relaxed from parallel spins. With the full k-points, and relaxed only where that promised a gain, the best other state lies 0.9 meV per N higher. The list leaves out further states, from +20 up."]}}